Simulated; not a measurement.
{"formula": "In2Se5", "space_group": "Cc", "property": "Seebeck coefficient against doping and temperature", "of": {"carriers": "electrons"}, "method": {"name": "Boltzmann equation at a constant relaxation time, on r²SCAN's bands with spin–orbit coupling and without rVV10", "program": "The DFT code and BoltzTraP2 26.3.1", "known_error": "In our only tests with gaps over 1 eV in r²SCAN, on three oxides and TiCoSb, whose gaps reach 2.2 eV, it fell short of all 14 measured coefficients, typically by a third. Our checks add no k-points between the lines that a note describes, so a value can occasionally be off by several times what they show, above all where many bands cross near an edge, as in a supercell."}, "notes": ["Each mass is that of one parabolic band with as many electrons and the same conductivity or Seebeck coefficient.", "The values without an axis are for grains of all orientations side by side. In so low a symmetry the axes are the conductivity's principal ones, which are found anew at each doping and temperature.", "While one sign of carrier conducts, the coefficient depends on how the relaxation time changes with energy, and not on its length. The second set of values has scattering in proportion to the density of states, which in doped crystals missed measurements by more, nearly always falling short, and sometimes had the wrong sign.", "Doping only moves the Fermi level in the static crystal's bands, which is crude at 10²¹ per cm³. Phonon drag and polarons are left out, and whether the crystal can be so doped or so heated isn't calculated.", "The remaining notes are on the crystal's structure and ground state.", "The gap in r²SCAN+rVV10 is typically 20 to 30% too narrow, by our tests."], "caution": "Some of these results are doubtful; see the notes after them.", "values": {"net_doping_per_cm3": [1e+18, 1e+19, 1e+20, 1e+21], "seebeck_coefficient_microvolt_per_K": {"300 K": [-365, -181, -64, -43], "600 K": [-473, -280, -127, -71], "900 K": [-553, -358, -189, -95]}, "seebeck_coefficient_with_scattering_by_density_of_states_microvolt_per_K": {"300 K": [-307, -125, -13, 3], "600 K": [-396, -204, -45, 15], "900 K": [-458, -263, -86, 12]}, "seebeck_coefficient_by_axis_microvolt_per_K": {"best conducting": {"300 K": [-369, -185, -62, -74], "600 K": [-471, -278, -115, -114], "900 K": [-537, -342, -164, -142]}, "second": {"300 K": [-360, -177, -70, -19], "600 K": [-474, -283, -132, -34], "900 K": [-555, -361, -189, -53]}, "third": {"300 K": [-360, -175, -57, -31], "600 K": [-474, -283, -153, -59], "900 K": [-592, -400, -248, -83]}}, "conductivity_over_relaxation_time_1e18_per_ohm_m_s": {"300 K": [0.077, 0.74, 5.5, 26], "600 K": [0.063, 0.61, 4.9, 25], "900 K": [0.049, 0.48, 4.1, 24]}, "conductivity_over_relaxation_time_by_axis_1e18_per_ohm_m_s": {"best conducting": {"300 K": [0.12, 1.2, 9.4, 29], "600 K": [0.1, 1.0, 8.0, 28], "900 K": [0.078, 0.76, 6.3, 27]}, "second": {"300 K": [0.066, 0.62, 4.7, 28], "600 K": [0.053, 0.51, 4.3, 26], "900 K": [0.042, 0.41, 3.6, 24]}, "third": {"300 K": [0.042, 0.4, 2.5, 22], "600 K": [0.034, 0.32, 2.5, 21], "900 K": [0.029, 0.28, 2.6, 19]}}, "undoped_seebeck_coefficient_microvolt_per_K": {"900 K": -548}, "undoped_seebeck_coefficient_with_scattering_by_density_of_states_microvolt_per_K": {"900 K": -777}, "undoped_seebeck_coefficient_by_axis_microvolt_per_K": {"best conducting": {"900 K": -720}, "second": {"900 K": -272}, "third": {"900 K": -537}}, "undoped_conductivity_over_relaxation_time_1e18_per_ohm_m_s": {"900 K": 0.00099}, "undoped_conductivity_over_relaxation_time_by_axis_1e18_per_ohm_m_s": {"best conducting": {"900 K": 0.0014}, "second": {"900 K": 0.00084}, "third": {"900 K": 0.00072}}, "undoped_carriers_of_each_sign_per_cm3": {"900 K": 1.6e+16}, "fermi_level_above_the_conduction_band_bottom_eV": {"300 K": [-0.04, 0.03, 0.17, 0.43], "600 K": [-0.15, -0.03, 0.14, 0.41], "900 K": [-0.3, -0.11, 0.09, 0.38]}, "conductivity_mass_in_electron_masses": {"300 K": [0.37, 0.38, 0.51, 1.1], "600 K": [0.45, 0.46, 0.57, 1.1], "900 K": [0.57, 0.58, 0.68, 1.2]}, "seebeck_mass_in_electron_masses": {"300 K": [0.37, 0.38, 0.47, 1.4], "600 K": [0.43, 0.43, 0.52, 1.2], "900 K": [0.53, 0.54, 0.62, 1.1]}, "highest_power_factor_over_relaxation_time_1e10_W_per_m_K2_s": {"300 K": 4.8, "600 K": 13, "900 K": 21}, "doping_at_that_power_factor_per_cm3": {"300 K": 1e+21, "600 K": 1e+21, "900 K": 1e+21}, "seebeck_coefficient_at_that_power_factor_microvolt_per_K": {"300 K": -43, "600 K": -71, "900 K": -96}, "with_a_coefficient_of_at_least_100_microvolt_per_K": {"highest_power_factor_over_relaxation_time_1e10_W_per_m_K2_s": {"300 K": 2.6, "600 K": 8.2, "900 K": 21}, "doping_at_that_power_factor_per_cm3": {"300 K": 2e+19, "600 K": 2e+20, "900 K": 9e+20}, "seebeck_coefficient_at_that_power_factor_microvolt_per_K": {"300 K": -126, "600 K": -100, "900 K": -100}}, "gap_of_these_bands_eV": 1.43}, "structure": {"cell": {"a": 4.091, "b": 15.516, "c": 12.247, "beta": 93.76}, "sites": [["In", "4a", 0, -0.0025, 0], ["In", "4a", 0.0418, 0.3797, 0.1914], ["Se", "4a", 0.0438, 0.0156, 0.7234], ["Se", "4a", 0.0786, 0.311, 0.6002], ["Se", "4a", 0.405, 0.3442, 0.4496], ["Se", "4a", 0.4629, 0.2765, 0.7476], ["Se", "4a", 0.4907, 0.1058, 0.4704]], "relaxed_in": "r²SCAN+rVV10", "starting_structure": "a guess, made by putting other elements into another crystal's structure, and relaxing or resizing it with learned potentials"}, "ground_state": {"method": "r²SCAN+rVV10", "program": "dft", "energy_above_hull_meV_per_atom": 19, "magnetic_order": "none"}, "notes_on_the_results": {"notes": ["The bands have a gap of 1.43 eV, against a gap of 1.44 eV without spin–orbit coupling.", "The sums count the calculated bands' states within 1.2 eV of the band edges, with BoltzTraP2's limit on the Fermi function's argument (fd._FD_XMAX) set to 60. For the second set, our script finds the mean squared velocity at each energy in bins of 0.005 meV, on up to eight randomly shifted k-meshes.", "BoltzTraP2 interpolated the bands from 865 k-points that symmetry leaves distinct, and misses further points near the edges by about 1 meV. The crystal's lattice planes lie up to 12.2 Å apart, so each k-point near a band edge was put on a line of 16 across the zone, at right angles to those planes. As a check, the sums were repeated with lines of half as many, and with a Fourier series that is smoother from one line to the next, each time with other random shifts. That changes the given tables of Seebeck coefficients and conductivities by 2% or less, with a coefficient's size taken as at least 86 μV/K and at most 500.", "The undoped values hang on the gap, and the coefficient above all on the assumption that electrons and holes have the same relaxation time. At 900 K they hold only for a perfect crystal, since a real one's defects can outnumber so few carriers. At 300 and 600 K so few carriers cross the gap that they aren't given.", "The highest power factor is sought among the dopings of 10¹⁷ to 10²¹ per cm³ that give the coefficient the carriers' own sign, and leave the Fermi level within 0.5 eV of the gap. At 300 and 600 K it is still rising at one of those limits. At 300, 600 and 900 K its coefficient is under 100 μV/K in size, so the carriers' own conduction of heat would leave a poor thermoelectric.", "The remaining notes are on the crystal's structure and ground state.", "An estimate puts this formula's other structure higher. It rests on a stored DFT result in the DFT code's r²SCAN, shifted by a fit to the scale of the DFT code's r²SCAN+rVV10. Only the shift depends on a structure that a learned potential relaxed."]}, "run_times": {"this_property": ["r²SCAN single point (14 atoms, 24 k-points): 18 s on 4 vCPUs (AMD EPYC).", "r²SCAN single point (14 atoms, 108 k-points): 15 s on 16 vCPUs (AMD EPYC).", "r²SCAN single point with band energies (14 atoms, 24 k-points, bands at 66 k-points): 22 s on 16 vCPUs (AMD EPYC).", "r²SCAN single point with band energies, 2 runs (14 atoms, 24 k-points): 28 s (bands at 16 k-points) and 28 s (bands at 15 k-points) on 4 vCPUs (AMD EPYC).", "r²SCAN+SOC single point with band energies, 3 runs (14 atoms, 24 k-points): from 50 s (bands at 38 k-points) to 1.8 min (bands at 121 k-points) on 16 vCPUs, summing to 3.5 min.", "r²SCAN+SOC single point with band energies, 4 runs (14 atoms, 24 k-points, bands at 176 k-points): 3.1 to 9.0 min each on 16 vCPUs (Intel Xeon), summing to 24 min.", "BoltzTraP2, band interpolation and Boltzmann transport, 3 runs (14 atoms, 28 bands): from 17 s (435 irreducible k-points) to 23 s (865 irreducible k-points) on 4 vCPUs (AMD EPYC), summing to 59 s.", "Together these used 7.6 vCPU-hours."]}}